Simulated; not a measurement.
{"formula": "Cu3MnSe2S2", "space_group": "Cmm2", "property": "magnetocrystalline anisotropy and orbital moments", "method": {"name": "r²SCAN with spin–orbit coupling, in the projected form, by second variation", "program": "dft", "known_error": "Our tests hardly cover such a crystal, and so don't give its error. r²SCAN has no unique form for spins that can tilt. On 60 random magnets with small cells, in the DFT code but with older PAW data and coarser k-meshes, the spin–orbit part in its multicollinear form, which we trust less, differed from the projected form's by a median of 21%, and had the other sign for 6. In the projected form, second variation came within 10% of self-consistent runs for 56 of the 58 of those that had both."}, "notes": ["The anisotropy is for 0 K, and includes the dipolar energy. We haven't tested the orbital moments against measurements.", "An element's sites are numbered as they come in the structure.", "The remaining notes are on the crystal's structure and ground state.", "r²SCAN can choose the wrong magnetic order, or give one to a crystal that really has none."], "caution": "Some of these results are doubtful; see the notes after them.", "values": {"anisotropy_constant_MJ_per_m3": 0.11, "anisotropy_energy_meV_per_magnetic_atom": 0.12, "easy_axis": "[1 0.19 0]", "hard_axis": "c", "direction_is_clear_of_the_known_error": null, "orbital_moments_μB": {"spins along [1 0.19 0]": {"Cu1": 0.019, "Cu2": 0.007, "Mn": -0.014, "Se": 0.006, "S": -0.009}, "spins along [−0.20 1 0]": {"Cu1": 0.007, "Cu2": 0.014, "Mn": 0.027, "Se": 0.009, "S": -0.004}}}, "structure": {"cell": {"a": 7.626, "b": 7.935, "c": 5.511}, "sites": [["Cu", "2a", 0, 0, 0], ["Cu", "4c", 0.25, 0.25, 0.4804], ["Mn", "2a", 0, 0, 0.4924], ["Se", "4d", 0.2503, 0, 0.7342], ["S", "4e", 0, 0.2244, 0.2602]], "relaxed_in": "r²SCAN", "starting_structure": "a calculated one, made by putting other elements into a structure from the Materials Project or the Crystallography Open Database and relaxing it with the learned potential PET-OMat"}, "ground_state": {"method": "r²SCAN", "program": "dft", "energy_above_hull_meV_per_atom": 45, "magnetic_order": "antiferromagnetic"}, "notes_on_the_results": {"notes": ["In the calculated order, spins are opposed in 1/3 of the Mn–Mn pairs at 5.51 Å and in all at 7.63 Å. The real crystal's pattern can be another.", "These values may be far off, even in sign, since it is an insulator whose Mn has 2 of one spin's d orbitals, and none of the other's, over 80% full.", "Spin–orbit coupling is added to the collinear state by second variation. In r²SCAN the spin moments within atomic spheres are Cu1 ±0.10; Cu2 ±0.10 and 0.00; Mn ±2.59; Se ±0.08; S ±0.07 μB. Without spin–orbit coupling, and on a rough k-mesh, the gap is about 0.2 eV.", "The easiest direction comes out as [1 0.19 0]. Spins along [−0.20 1 0] cost 0.117 meV per magnetic atom more, and along c, the hardest, 0.391. The barrier between the first two is K = 0.112 MJ/m³, to within about 0.009 from the k-points and their smearing. In our tests on insulators semilocal functionals have missed by as much as this K, so which direction is easiest is in some doubt. The order has less symmetry than the crystal, and this is for the domain whose spins are reversed by the shortest step along [1 −1 0] and kept by that along [110].", "In meV per magnetic atom, the energy along [−0.20 1 0] less that along [1 0.19 0] is made of +0.114 from spin–orbit coupling in second variation and +0.003 from the dipolar fields between the atoms (without a sample's shape). Half the change in each element's spin–orbit energy is Cu +0.075, Mn +0.247, Se −0.154, S −0.064. That splits what two elements cause together equally between them, and would add up to the first part if second order were exact.", "Orbital moments are means over a site's atoms, projected on orthogonalised (Löwdin) atomic orbitals, in second variation, and positive where parallel to the atom's spin.", "The dipolar part is summed over the spin density of the run without spin–orbit coupling. It leaves out each atom's field on itself, taking an atom to be all the points that lie nearest to it.", "In its projected form, r²SCAN sees the spin density only along the direction that is being tested, so a tilt of the spins away from that direction has no exchange field.", "The finest k-mesh has 480 points, with a smearing of 0.05 eV. The directions are compared by their free energies at that smearing. The PAW data and the cutoff, of 528 eV, are the defaults of the DFT code.", "The remaining notes are on the crystal's structure and ground state.", "In its magnetic order, a distortion strains the crystal by up to 0.2%, which is averaged out in the structure that is given.", "Calculated moments can open a gap as narrow as this crystal's in one that is really a metal, as r²SCAN's do in TaSe₂, though a real gap may also be wider."]}, "run_times": {"this_property": ["r²SCAN single point (16 atoms, 60 k-points, spin-polarised): 68 s on 8 vCPUs (Intel Xeon).", "NumPy and SciPy, dipolar sum over the spin density: 16 s on 8 vCPUs (Intel Xeon).", "r²SCAN single point with force-theorem magnetic anisotropy, continued from the converged state (16 atoms, 60 k-points, 480-point k-mesh for the non-self-consistent bands, spin-polarised): 11 min on 8 vCPUs (Intel Xeon).", "Together these used 1.7 vCPU-hours."]}}